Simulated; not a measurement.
{"formula": "Sr2CuZn3", "space_group": "Fmmm", "property": "orbital make-up of the electronic states", "method": {"name": "r²SCAN, with Löwdin's projections of the states", "program": "our DFT code", "known_error": "In our tests on 61 crystals, our DFT code and VASP agreed within 0.05 eV on a centre and 1 point on a share nine times in ten, but another choice of orbitals often changes a share by 10 to 60% of itself, and typically moves a centre by 0.1 eV, or by 0.3 for an early metal's d and 0.7 for a metal's p."}, "notes": ["Our DFT code projects the states on free atoms' orbitals, made orthogonal by Löwdin's method, and our own script averages over energy, so counts and shares are approximate.", "A shell's centre is the mean energy of the middle 80% of its filled states, over all its element's atoms, and its marks are the means around their 10% and 90% points. Its count includes its share of the bonds, so a formally empty shell has one too.", "In our tests against measurement (in arXiv:1505.05245 and arXiv:2007.11150), r²SCAN put the d states of Zn and Cd 1.6 to 3.2 eV too high.", "Energies are from the Fermi level, and states are counted down to −12 eV, or −17 for Zn 3d. A shell may have gaps between its marks, so its centre is a mean and needn't be a level. Weight in a distant band can pull a mark far out, and the centre too.", "Densities of states are of both spins, and are converged to about 5%, except beside narrow peaks and in dips. Those at the Fermi level are averaged over about 0.1 eV, so beside a steep edge they take in its tail.", "The empty d shell of Sr is projected on for the shares, and not for the counts.", "The d shell of Sr is wide enough to take in part of the neighbours' states, so its weight at the Fermi level can be too high."], "caution": "Some of these results are doubtful; see the notes after them.", "structure": {"cell": {"a": 8.771, "b": 8.799, "c": 15.239}, "sites": [["Sr", "8f", 0.25, 0.25, 0.25], ["Sr", "8g", 0.2471, 0, 0], ["Cu", "8i", 0, 0, 0.1668], ["Zn", "8i", 0, 0, 0.3305], ["Zn", "16m", 0, 0.2459, 0.0849]], "relaxed_in": "r²SCAN", "starting_structure": "a calculated one from the Alexandria database"}, "values": {"filled_shells": {"Cu 3d": {"electrons_per_atom": 9.9, "centre_eV": -2.91, "lower_mark_eV": -3.2, "upper_mark_eV": -2.6}, "Zn 3d": {"electrons_per_atom": 10.0, "centre_eV": -7.41, "lower_mark_eV": -7.7, "upper_mark_eV": -7.1}}, "states_at_the_fermi_level_per_eV_per_atom": 0.66, "mean_states_per_eV_per_atom_in_ranges_from_the_fermi_level": {"−1.5 to 0 eV": 0.42, "−0.3 to 0 eV": 0.58, "0 to 0.3 eV": 0.67, "0 to 1.5 eV": 0.68}, "shares_at_the_fermi_level_percent": {"Sr 4d": 44, "Cu 3d": 2, "the rest": 54}, "states_at_the_fermi_level_per_eV_per_atom_of_its_element": {"Sr 4d": 0.86, "Cu 3d": 0.069, "Zn 3d": 0.006}}, "ground_state": {"method": "r²SCAN", "program": "our DFT code", "energy_above_hull_meV_per_atom": 22, "magnetic_order": "none"}, "notes_on_the_results": {"notes": ["Within 1.5 eV of the Fermi level the density of states, per eV and atom and averaged over about 0.1 eV, is highest (0.74) at +0.65 eV. Within 1.5 eV of the Fermi level it is lowest (0.26) at −1.35 eV.", "The rest of the states lies in shells that aren't named, such as most elements' outer s, or in no orbital, as between the atoms. At the Fermi level it is so large that the named shells are a poor description. Most metals' empty p shells aren't projected on, so their neighbours' counts and shares take in part of that weight."]}, "run_times": {"this_property": ["Our DFT code, r²SCAN single point with density of states, 2 runs (12 atoms, 6×6×6 k-mesh, 12×12×12 k-mesh for the density of states): 49 to 61 s each on 16 vCPUs.", "Of these, the runs added for the analysis of the shells (methods run: r²SCAN) used 13 vCPU-minutes.", "Of these, the runs added for the analysis of the Fermi level (methods run: r²SCAN) used 16 vCPU-minutes.", "A calculation may also rest on runs that weren't added for it."]}}